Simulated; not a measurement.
{"material": "amorphous Al₀.₈Hf₀.₂O₁.₆ on GaN", "family": "amorphous insulators on GaN and silicon carbide", "design": {"channel": "GaN", "host": "Al", "guest": "Hf", "share": 0.2, "nitrogen": 0}, "what": "one cell of amorphous Al₀.₈Hf₀.₂O₁.₆", "formula": "Al36Hf9O72", "method": "Quenched from the melt with the learned potential PET-MAD, which also gave the vibrations, and relaxed with its cell in r²SCAN (our DFT code). The gap with vibrations is from one snapshot, so its difference from the gap at rest is noisy. A gap is at Γ. It passes over one filled level for every 20 anions, and up to as many empty ones that are spread over fewer than ten atoms. Our DFT code is version 0.2.0, and VASP is version 6.6.1, in our patched build r10. PET-MAD gives forces in two ways, as the gradient of its energy and by a quicker direct prediction, which needn't agree with it. This cell was quenched with the gradient, and the glasses in the method's own check against measurements with the direct forces. The optical permittivity is from r²SCAN in VASP.", "check_against_measurements": {"summary": "Barriers for holes were compared with 18 photoemission values from three groups, mostly of simple oxides on GaN. A change of insulator within one group's values was 0.63 eV off, against 1.03 eV for predicting no change, but among the metal oxides alone it was hardly better than predicting no change. Barriers for electrons failed the same check (1.6 eV off, no better than no change), and oxynitrides, the interface's own dipole and the other properties are unchecked.", "properties": {"barrier for holes": {"bar": "missed, with an error in a change of 0.63 eV, where 0.5 was allowed and predicting no change gives 1.03", "least_change_taken_as_resolved": "0.65 eV"}}, "failed": {"barrier for electrons": "an error in a change of 1.63 eV, against a bar of 0.50 and 1.60 for predicting no change"}}, "known_limit": "Against 12 measured cases on GaN and SiC, ten of this method's conduction edges were within about 0.8 eV, as often high as low. MgO's was about 3 eV too low, and that of an oxide of Al and Ti 1.5 eV too high. So a change in the barrier for electrons between insulators was no better than predicting none.", "caveats": ["By our own rule, a cell is partly crystallised if its cations' strongest Bragg peak is over half a perfect crystal's. Glassy ones have 0.15 to 0.4 of it, and some lie between.", "The hybrid's gaps of these glasses can miss those of real films by about 2 eV either way. Silica's is 9.9 eV against a measured 8.9 (Afanas'ev and Stesmans, 2000), and MgO's barriers on GaN are 2.3 eV for holes and 0.1 for electrons, against a measured 1.2 and 2.8 (Supardan and colleagues, 2019)."], "quench_ps": 14.1, "partly_crystallised": false, "density_g_cm3": 4.701, "optical_permittivity_zz": 3.098, "gap_ev": {"r2scan": 4.688, "hse06": 5.767, "dielectric_dependent_pbe0": 7.237, "dielectric_dependent_pbe0_with_vibrations": 6.97}, "cations": {"Al": {"anions_around": 4.556, "median_bond_angstrom": 1.814}, "Hf": {"anions_around": 6.222, "median_bond_angstrom": 2.079}}, "largest_force_left_ev_angstrom": 0.052, "structure_from_learned_potential": {"lattice_angstrom": [[11.007, 0.0, 0.0], [0.0, 11.007, 0.0], [0.0, 0.0, 11.007]], "sites_fractional": [["O", 0.7373, 0.2651, 0.1047], ["Al", 0.1372, 0.1356, 0.4836], ["O", 0.6422, 0.8276, 0.433], ["O", 0.0067, 0.2909, 0.1536], ["Al", 0.7395, 0.9686, 0.6882], ["O", 0.9209, 0.4301, 0.4507], ["Hf", 0.8371, 0.7378, 0.044], ["Hf", 0.9856, 0.52, 0.8153], ["Al", 0.7292, 0.157, 0.2293], ["O", 0.5601, 0.1839, 0.2171], ["O", 0.1659, 0.5278, 0.5098], ["Al", 0.0028, 0.4883, 0.1423], ["O", 0.3309, 0.5338, 0.2928], ["Al", 0.8898, 0.2225, 0.0657], ["O", 0.1054, 0.2227, 0.3467], ["O", 0.0352, 0.7229, 0.8111], ["Al", 0.3913, 0.2462, 0.6157], ["Al", 0.1621, 0.2181, 0.1852], ["O", 0.7829, 0.808, 0.6988], ["Hf", 0.4292, 0.9785, 0.8147], ["O", 0.2948, 0.0452, 0.9304], ["O", 0.7293, 0.8256, 0.1664], ["O", 0.179, 0.2605, 0.8762], ["O", 0.5004, 0.8709, 0.2395], ["O", 0.5474, 0.7151, 0.6221], ["Al", 0.0051, 0.5532, 0.5072], ["O", 0.4277, 0.704, 0.1063], ["O", 0.3145, 0.125, 0.189], ["Al", 0.9643, 0.3293, 0.3167], ["O", 0.0907, 0.9836, 0.8247], ["O", 0.3617, 0.9154, 0.6555], ["Al", 0.1414, 0.3021, 0.7234], ["O", 0.443, 0.1511, 0.7441], ["O", 0.9638, 0.8743, 0.0091], ["O", 0.3652, 0.8069, 0.4571], ["O", 0.527, 0.2664, 0.5233], ["O", 0.6711, 0.5293, 0.562], ["Al", 0.7407, 0.5265, 0.2548], ["Al", 0.3899, 0.7585, 0.6117], ["O", 0.0172, 0.8658, 0.6127], ["O", 0.8216, 0.4146, 0.8474], ["Hf", 0.5551, 0.8311, 0.0619], ["Al", 0.7648, 0.4141, 0.4909], ["Al", 0.9872, 0.9919, 0.1218], ["O", 0.7656, 0.6506, 0.3602], ["Al", 0.3459, 0.4533, 0.1471], ["Al", 0.8286, 0.0638, 0.4309], ["Hf", 0.3994, 0.7222, 0.294], ["O", 0.6009, 0.9274, 0.7604], ["O", 0.0366, 0.6843, 0.4165], ["O", 0.2121, 0.7165, 0.2644], ["O", 0.3667, 0.3037, 0.3489], ["Al", 0.7613, 0.8078, 0.3238], ["O", 0.4655, 0.2245, 0.9878], ["O", 0.4517, 0.0396, 0.4045], ["Al", 0.1084, 0.7606, 0.152], ["Al", 0.3343, 0.9806, 0.5022], ["O", 0.9917, 0.3611, 0.711], ["O", 0.7011, 0.0287, 0.3211], ["O", 0.4296, 0.7937, 0.892], ["O", 0.5047, 0.9917, 0.0082], ["Al", 0.2711, 0.5092, 0.6363], ["Al", 0.3314, 0.6919, 0.9746], ["O", 0.3047, 0.5324, 0.0022], ["Al", 0.5714, 0.95, 0.3611], ["Al", 0.423, 0.1654, 0.3041], ["O", 0.1904, 0.7758, 0.0073], ["O", 0.839, 0.2099, 0.3459], ["O", 0.1711, 0.4765, 0.7905], ["O", 0.1001, 0.1584, 0.6538], ["Hf", 0.8526, 0.2493, 0.7677], ["O", 0.9805, 0.0607, 0.4975], ["Hf", 0.0433, 0.8672, 0.4228], ["O", 0.4917, 0.3824, 0.7328], ["Al", 0.5393, 0.5218, 0.6657], ["Al", 0.0829, 0.8414, 0.9003], ["O", 0.6808, 0.7765, 0.9367], ["O", 0.531, 0.6206, 0.3631], ["O", 0.0498, 0.8907, 0.2281], ["O", 0.8678, 0.0548, 0.7292], ["O", 0.4994, 0.4199, 0.1734], ["Al", 0.1775, 0.5756, 0.3512], ["O", 0.6673, 0.2009, 0.7714], ["Al", 0.5732, 0.299, 0.0926], ["Al", 0.6348, 0.6702, 0.4786], ["O", 0.2391, 0.3407, 0.1012], ["Al", 0.5316, 0.2711, 0.8409], ["O", 0.9368, 0.6006, 0.6425], ["Al", 0.1434, 0.109, 0.9188], ["O", 0.4208, 0.5057, 0.5475], ["O", 0.603, 0.3776, 0.9495], ["O", 0.8589, 0.0794, 0.1401], ["O", 0.8691, 0.8999, 0.3919], ["Al", 0.1966, 0.4114, 0.9505], ["O", 0.1867, 0.9776, 0.4387], ["O", 0.2674, 0.3448, 0.6368], ["Al", 0.3898, 0.1001, 0.0493], ["O", 0.3093, 0.6538, 0.6932], ["O", 0.7078, 0.0569, 0.555], ["O", 0.7742, 0.2931, 0.5912], ["O", 0.985, 0.658, 0.1321], ["Hf", 0.6995, 0.5213, 0.9304], ["O", 0.6057, 0.5989, 0.7985], ["O", 0.1043, 0.0924, 0.0765], ["Al", 0.6334, 0.761, 0.7718], ["O", 0.87, 0.4457, 0.2192], ["O", 0.7164, 0.5888, 0.105], ["Al", 0.0147, 0.0215, 0.6721], ["O", 0.8559, 0.6255, 0.905], ["O", 0.2982, 0.138, 0.5356], ["O", 0.0917, 0.4708, 0.2731], ["Al", 0.9352, 0.7534, 0.6895], ["O", 0.9369, 0.196, 0.9182], ["Hf", 0.4829, 0.4298, 0.3883], ["Al", 0.646, 0.2012, 0.6063], ["O", 0.6717, 0.4166, 0.3554], ["O", 0.0482, 0.4716, 0.9876]]}, "structure_after_r2scan": {"lattice_angstrom": [[11.089, 0.059, 0.068], [0.059, 11.024, 0.027], [0.068, 0.027, 10.778]], "sites_fractional": [["O", 0.7391, 0.2631, 0.0999], ["Al", 0.1356, 0.1332, 0.4839], ["O", 0.6433, 0.8276, 0.4368], ["O", 0.0071, 0.2905, 0.1531], ["Al", 0.7395, 0.9667, 0.6887], ["O", 0.9192, 0.4292, 0.451], ["Hf", 0.8392, 0.7437, 0.0378], ["Hf", 0.9839, 0.5176, 0.816], ["Al", 0.7308, 0.1556, 0.2274], ["O", 0.562, 0.184, 0.2205], ["O", 0.1657, 0.5339, 0.5145], ["Al", 0.0035, 0.4944, 0.1435], ["O", 0.3318, 0.5337, 0.2933], ["Al", 0.894, 0.2228, 0.0623], ["O", 0.1036, 0.224, 0.3487], ["O", 0.0319, 0.7197, 0.8114], ["Al", 0.3881, 0.2434, 0.608], ["Al", 0.1616, 0.2191, 0.186], ["O", 0.7777, 0.8065, 0.6972], ["Hf", 0.4287, 0.9841, 0.8126], ["O", 0.2908, 0.051, 0.925], ["O", 0.7331, 0.8249, 0.1679], ["O", 0.1806, 0.2634, 0.8736], ["O", 0.5018, 0.8678, 0.2414], ["O", 0.5429, 0.7144, 0.6262], ["Al", 0.0039, 0.5521, 0.5051], ["O", 0.4265, 0.7053, 0.0995], ["O", 0.3143, 0.1256, 0.1936], ["Al", 0.9609, 0.327, 0.3164], ["O", 0.0926, 0.9827, 0.8199], ["O", 0.3563, 0.9126, 0.6592], ["Al", 0.14, 0.304, 0.7188], ["O", 0.4486, 0.1537, 0.7374], ["O", 0.9684, 0.8754, 0.0055], ["O", 0.361, 0.8019, 0.4604], ["O", 0.5284, 0.2701, 0.5235], ["O", 0.6667, 0.529, 0.5664], ["Al", 0.7414, 0.5295, 0.256], ["Al", 0.3863, 0.7552, 0.6187], ["O", 0.0121, 0.8628, 0.6144], ["O", 0.8288, 0.4046, 0.8638], ["Hf", 0.5552, 0.8308, 0.0612], ["Al", 0.7636, 0.4167, 0.4938], ["Al", 0.9908, 0.9925, 0.1196], ["O", 0.7665, 0.6495, 0.3656], ["Al", 0.3471, 0.4522, 0.1458], ["Al", 0.8289, 0.0624, 0.4302], ["Hf", 0.3993, 0.7207, 0.2919], ["O", 0.5993, 0.9329, 0.7581], ["O", 0.0344, 0.6838, 0.4135], ["O", 0.2134, 0.7162, 0.2616], ["O", 0.3682, 0.3042, 0.3545], ["Al", 0.7643, 0.8062, 0.3271], ["O", 0.465, 0.223, 0.989], ["O", 0.4528, 0.0359, 0.4073], ["Al", 0.1118, 0.7604, 0.1463], ["Al", 0.3316, 0.9756, 0.5021], ["O", 0.9898, 0.3619, 0.7072], ["O", 0.7028, 0.0268, 0.3199], ["O", 0.446, 0.7912, 0.8817], ["O", 0.4959, 0.9895, 0.0092], ["Al", 0.2716, 0.5089, 0.6414], ["Al", 0.3385, 0.6881, 0.9584], ["O", 0.3089, 0.5302, 0.9971], ["Al", 0.574, 0.949, 0.361], ["Al", 0.4234, 0.1652, 0.3081], ["O", 0.1964, 0.774, 0.9982], ["O", 0.8385, 0.2085, 0.3452], ["O", 0.169, 0.4756, 0.7853], ["O", 0.095, 0.1593, 0.6537], ["Hf", 0.8545, 0.2474, 0.7671], ["O", 0.9797, 0.0585, 0.4967], ["Hf", 0.0433, 0.8648, 0.4218], ["O", 0.4846, 0.39, 0.7386], ["Al", 0.5341, 0.5276, 0.6725], ["Al", 0.0872, 0.8396, 0.8933], ["O", 0.6864, 0.7884, 0.9353], ["O", 0.5328, 0.621, 0.3609], ["O", 0.0536, 0.8903, 0.2257], ["O", 0.8655, 0.0518, 0.7326], ["O", 0.499, 0.4184, 0.1752], ["Al", 0.1792, 0.5767, 0.3512], ["O", 0.6681, 0.2058, 0.7771], ["Al", 0.5734, 0.2967, 0.0933], ["Al", 0.6325, 0.6702, 0.481], ["O", 0.2409, 0.3408, 0.1017], ["Al", 0.5292, 0.2752, 0.8413], ["O", 0.9317, 0.599, 0.6418], ["Al", 0.134, 0.1139, 0.9144], ["O", 0.4183, 0.5132, 0.5491], ["O", 0.5999, 0.3788, 0.9503], ["O", 0.8622, 0.0791, 0.1372], ["O", 0.8703, 0.8986, 0.3929], ["Al", 0.1995, 0.4119, 0.9484], ["O", 0.1849, 0.9744, 0.4402], ["O", 0.2671, 0.3439, 0.6305], ["Al", 0.3828, 0.1014, 0.0477], ["O", 0.3154, 0.6497, 0.7139], ["O", 0.7089, 0.0597, 0.5561], ["O", 0.7734, 0.2932, 0.5928], ["O", 0.9865, 0.6617, 0.1293], ["Hf", 0.7013, 0.5173, 0.9362], ["O", 0.6066, 0.6003, 0.8066], ["O", 0.1077, 0.0929, 0.0786], ["Al", 0.6229, 0.7646, 0.7774], ["O", 0.87, 0.4487, 0.216], ["O", 0.713, 0.5938, 0.1065], ["Al", 0.0119, 0.0193, 0.6712], ["O", 0.8516, 0.6235, 0.9016], ["O", 0.2958, 0.1337, 0.5343], ["O", 0.0923, 0.4736, 0.2741], ["Al", 0.9283, 0.7508, 0.691], ["O", 0.9533, 0.1888, 0.9145], ["Hf", 0.4847, 0.4298, 0.3892], ["Al", 0.6447, 0.202, 0.6098], ["O", 0.6733, 0.4177, 0.3557], ["O", 0.0525, 0.4736, 0.9882]]}, "run_times": ["r²SCAN and HSE06 on the channel's crystal in our DFT code (4 atoms): 11 s on 16 vCPUs (Intel Xeon).", "melt and quench of the insulator on the channel with PET-MAD, 10 runs (294 atoms): 1,161 to 2,501 s each on 16 vCPUs (AMD EPYC).", "r²SCAN relaxation of the stack in our DFT code, 10 runs (384 atoms): 288 to 586 s each on 16 vCPUs (AMD EPYC, Intel Xeon).", "melt, quench and vibrations of the glass with PET-MAD, on its energy's gradient, 6 runs (117 atoms): 4,605 to 6,360 s each on 4 vCPUs (AMD EPYC).", "r²SCAN relaxation of the glass in our DFT code, 6 runs (117 atoms): 74 to 332 s each on 16 vCPUs (AMD EPYC).", "levels of the glass in our DFT code, once with HSE06 and twice with dielectric-dependent PBE0, 6 runs (117 atoms): 200 to 386 s each on 16 vCPUs (AMD EPYC)."]}